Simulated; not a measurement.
{"formula": "Na2ZnV2O7", "space_group": "P-42_1m", "property": "relaxed structure and formation energy", "method": {"name": "r²SCAN", "program": "dft", "known_error": "On oxides and halides in our tests, it missed measured formation enthalpies by 0.07 eV per atom and volumes by 1% on average. Its competing phases and elements may have used one too. Put on one zero, their energies agreed within 0.13 meV per atom in nine of ten, but about one magnetic run in fifty ended in another state."}, "notes": ["A learned potential took the relaxation's first steps, and DFT finished it. No distortion of lower symmetry was looked for, except any that an order of spins or orbitals brings, so the crystal may be unstable against one.", "The hull is built from a list of measured and predicted phases of these elements, in the same method. Most of those were relaxed by a learned potential and then loosely by DFT, which in a few left the potential's cell as it was.", "In our tests the cohesive energies of 22 transition metals missed by 0.4 eV per atom on average, and a compound carries its elements' errors in proportion.", "A label such as O1 counts that element's sites, in the structure's order.", "The formation energy is relative to bcc Na, hcp Zn, bcc V and O₂ molecules.", "Our list of phases has no other structure of this formula, so none was compared.", "In a chromate or an alkali metal's vanadate, the gap in r²SCAN can be too wide, as four were by 15 to 23% in our tests."], "values": {"formation_energy_eV_per_atom": -2.345, "energy_above_hull_meV_per_atom": 12, "cohesive_energy_eV_per_atom": 5.08, "band_gap_eV": 3.58, "gap_is_direct": false, "least_direct_gap_eV": 3.59, "density_g_per_cm3": 3.14, "volume_Å3_per_atom": 14.35, "magnetic_order": "none", "dimensions_of_bonding": 3, "is_polar": false, "nearest_neighbours_Å": {"V–O": 1.64, "Zn–O": 1.93, "Na–O": 2.45}, "neighbours": {"Na": "8 O at 2.45 to 2.96 Å", "Zn": "4 O at 1.93 Å [ZnO₄ tetrahedron, angles 107 to 114°]", "V": "4 O (1 at 1.64, 2 at 1.70 and 1 at 1.81 Å) [VO₄ tetrahedron, angles 106 to 112°]", "O1": "2 V at 1.81 Å (139° apart) and 2 Na at 2.46 Å", "O2": "1 V at 1.64 Å and 3 Na (1 at 2.57 and 2 at 2.85 Å)", "O3": "1 V at 1.70 Å, 1 Zn at 1.93 Å (V–O–Zn 123°) and 2 Na at 2.45 and 2.96 Å"}, "shortest_distances_of_other_pairs_Å": {"Na–V": 3.06, "Zn–V": 3.19, "V–V": 3.39, "Na–Na": 3.82, "Na–Zn": 3.96}, "lowest_mixture_of_other_formulas": [{"formula": "NaVO3", "space_group": "C2/c", "share_of_atoms": 0.833, "formation_energy_eV_per_atom": -2.502, "structure_is_from": "the Materials Project"}, {"formula": "ZnO", "space_group": "P6_3mc", "share_of_atoms": 0.167, "formation_energy_eV_per_atom": -1.636, "structure_is_from": "the Materials Project"}], "energy_above_that_mixture_meV_per_atom": 12}, "structure": {"cell": {"a": 8.248, "c": 5.062}, "sites": [["Na", "4e", 0.1639, 0.6639, 0.4915], ["Zn", "2a", 0, 0, 0], ["V", "4e", 0.3548, 0.8548, 0.0776], ["O", "2c", 0, 0.5, 0.7975], ["O", "4e", 0.3526, 0.8526, 0.7527], ["O", "8f", 0.0954, 0.171, 0.7924]], "relaxed_in": "r²SCAN", "before_relaxation": {"source": "a calculated one from the Materials Project", "space_group": "P-42_1m", "cell": {"a": 8.405, "c": 5.192}, "sites": [["Na", "4e", 0.1648, 0.6648, 0.4919], ["Zn", "2a", 0, 0, 0], ["V", "4e", 0.355, 0.855, 0.0767], ["O", "2c", 0, 0.5, 0.7984], ["O", "4e", 0.3524, 0.8524, 0.7536], ["O", "8f", 0.0953, 0.1708, 0.7941]]}}, "notes_on_the_results": {"notes": ["Through its 8 O, Na shares a face with 1 Na, edges with 4 Na and 3 V, and corners with 4 Zn and 3 V. Through its 4 O, Zn shares corners with 8 Na and 4 V. Through its 4 O, V shares edges with 3 Na, and corners with 3 Na, 2 Zn and 1 V (V–O–V 139°).", "The relaxed crystal is itself among the listed phases, one from the Materials Project, and the Materials Project or the COD lists a sample in its space group.", "No moments survive from a start with parallel spins.", "The band gap is indirect, from Z to a point near k = (0.33, 0, 0.5). At their nearest, the two edges' k-points lie 0.25 Å⁻¹ apart. The least direct gap lies at Z. Here k is in the reciprocal axes of the conventional cell."]}, "run_times": {"relaxation_and_ground_state": ["r²SCAN single point, 2 runs (24 atoms): 23 s (24 k-points, spin-polarised) and 27 s (128 k-points) on 4 vCPUs (AMD EPYC).", "r²SCAN relaxation (24 atoms, 24 k-points, 8 steps): 32 s on 4 vCPUs (AMD EPYC).", "r²SCAN single point with band energies (24 atoms, 24 k-points, bands at 39 k-points): 13 s on 16 vCPUs (AMD EPYC).", "r²SCAN single point with band energies (24 atoms, 24 k-points, bands at 16 k-points): 18 s on 4 vCPUs (AMD EPYC).", "Together these used 10 vCPU-minutes."]}}